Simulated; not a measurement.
{"formula": "Cs4ZnBi2", "space_group": "C222_1", "property": "band gap", "method": {"name": "HSE06, without phonons or spin–orbit coupling, but for the values that name the coupling", "program": "dft", "known_error": "In our tests on 56 compounds of Tl, Pb or Bi, HSE06 without spin–orbit coupling missed the measured gap by 0.5 eV on average, and was usually too wide."}, "notes": ["HSE06's band edges were sought on its k-mesh, at points where the ground state's bands lie at or near their edges, and where its own levels pointed to a narrower gap. So a place that symmetry doesn't fix is usually taken from those bands, and is only rough.", "The change that spin–orbit coupling makes to the gap is from HSE06 made self-consistent with it.", "In our tests on 16 gaps under 4 eV, HSE06 with the coupling was 0.2 eV narrower than measured on average, and it can be 1 eV narrower in an ionic crystal.", "Coordinates of k are in the reciprocal axes of the conventional cell."], "caution": "The crystal's structure or ground state is in some doubt; see the notes after the results.", "values": {"band_gap_eV": 0.93, "gap_type": "indirect", "valence_top_at": "near k = (0.32, 1, 0)", "conduction_bottom_at": "Γ", "least_direct_gap_eV": 1.33, "least_direct_gap_at": "Γ", "band_gap_with_spin_orbit_eV": 0.66, "least_direct_gap_with_spin_orbit_eV": 0.89}, "structure": {"cell": {"a": 6.778, "b": 11.41, "c": 17.686}, "sites": [["Cs", "4a", 0.0991, 0, 0], ["Cs", "4b", 0, 0.0019, 0.25], ["Cs", "8c", 0.0888, 0.3337, 0.8921], ["Zn", "4b", 0, 0.3366, 0.25], ["Bi", "8c", 0.0954, 0.328, 0.1104]], "relaxed_in": "r²SCAN+rVV10", "starting_structure": "a calculated one, made by putting other elements into a structure from the Materials Project or the Crystallography Open Database and relaxing it with the learned potential PET-OMat"}, "ground_state": {"method": "r²SCAN+rVV10", "program": "dft", "energy_above_hull_meV_per_atom": 0, "band_gap_eV": 0.79, "band_gap_with_spin_orbit_eV": 0.55, "magnetic_order": "none"}, "notes_on_the_results": {"notes": ["The remaining notes are on the crystal's structure and ground state.", "Learned potentials relaxed some other structures of this formula and put them higher, and DFT didn't calculate them, so one may still be lower."]}, "run_times": {"this_property": ["HSE06 single point with band energies (14 atoms, 16 k-points, bands at 5 k-points): 41 s on 32 vCPUs (Intel Xeon).", "HSE06 single point with band energies (14 atoms, 9 k-points, bands at 1 k-point): 17 s on 16 vCPUs (Intel Xeon).", "HSE06+SOC single point with band energies (14 atoms, 9 k-points, bands at 1 k-point): 78 s on 32 vCPUs (Intel Xeon).", "Together these used 68 vCPU-minutes."]}}